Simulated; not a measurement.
{"formula": "MgAu2F8", "space_group": "C2/m", "property": "phonon spectrum", "method": {"name": "harmonic phonons by finite displacements in r²SCAN+rVV10", "program": "Our DFT code for the forces and phonopy 4.13 for the interpolation, with our own scripts for the force constants and sums", "known_error": "In our tests of r²SCAN, 11 of 136 crystals with a measured structure had an imaginary mode, and in 7 crystals whose lowest mode was at 20i to 73i cm⁻¹, VASP's lay within 9 cm⁻¹ of it."}, "notes": ["The LO–TO splitting is from Born charges and ε∞ found by perturbation theory in our DFT code with r²SCAN.", "The optical frequencies at Γ are without the shift of the longitudinal modes.", "The zone's boundary is listed only where a wave doubles the cell.", "A negative frequency is an imaginary one.", "Wavevectors q are in the reciprocal axes of the conventional cell.", "The values leave out spin–orbit coupling.", "The remaining notes are on the crystal's structure and ground state.", "In our tests on compounds of Rh, Ir, Pd, Pt or Au with oxygen or a halogen, the gap in r²SCAN+rVV10 was typically 30 to 50% narrower than HSE06's, which may itself be too wide."], "caution": "Some of these results are doubtful; see the notes after them.", "values": {"has_imaginary_modes": null, "highest_frequency_cm-1": 670, "optical_frequencies_at_gamma_cm-1": [6, 51, 57, 74, 110, 136, 138, 176, 204, 215, 224, 224, 245, 246, 247, 251, 253, 299, 314, 318, 366, 390, 554, 561, 563, 564, 596, 601, 615, 616], "highest_longitudinal_frequency_at_gamma_cm-1": 670, "frequencies_at_zone_boundary_cm-1": {"q = (0, 0, 1/2)": [15, 20, 33, 33, 42, 63, 72, 110, 136, 168, 175, 189, 207, 222, 230, 233, 243, 245, 251, 277, 302, 311, 319, 372, 434, 552, 561, 563, 566, 603, 604, 611, 612], "q = (1, 0, 0)": [33, 43, 46, 79, 91, 96, 100, 109, 136, 138, 158, 198, 202, 210, 220, 228, 242, 253, 257, 260, 294, 304, 324, 376, 395, 557, 564, 576, 584, 593, 598, 622, 626], "q = (1, 0, 1/2)": [34, 49, 71, 76, 86, 88, 102, 122, 130, 152, 154, 196, 200, 213, 227, 229, 238, 248, 251, 277, 301, 302, 317, 369, 400, 558, 563, 578, 580, 593, 602, 613, 616], "q = (1/2, 1/2, 0)": [38, 51, 52, 60, 63, 76, 93, 105, 107, 152, 186, 204, 205, 223, 227, 234, 245, 254, 270, 277, 293, 294, 332, 360, 394, 539, 552, 579, 596, 598, 603, 632, 655], "q = (1/2, 1/2, 1/2)": [48, 62, 63, 70, 75, 79, 95, 104, 109, 163, 167, 197, 214, 219, 236, 238, 247, 249, 263, 269, 281, 314, 331, 356, 404, 543, 547, 579, 596, 597, 604, 619, 642]}, "dispersion_cm-1": {"(ζ, 0, 0)": {"ζ = 0": [0, 0, 0, 6, 51, 57, 74, 110, 137, 138, 176, 205, 215, 224, 224, 245, 246, 247, 251, 259, 299, 314, 318, 385, 395, 554, 561, 563, 565, 596, 614, 616, 666], "ζ = 1/6*": [-9, 9, 19, 22, 53, 60, 77, 105, 138, 142, 175, 203, 214, 219, 228, 241, 243, 250, 250, 265, 298, 315, 316, 385, 396, 555, 561, 563, 566, 597, 612, 617, 664], "ζ = 1/2*": [19, 29, 35, 62, 68, 77, 92, 94, 138, 159, 167, 191, 206, 214, 226, 229, 240, 246, 255, 284, 292, 305, 319, 380, 397, 559, 563, 564, 574, 597, 608, 616, 649], "ζ = 1": [33, 43, 46, 79, 91, 96, 100, 109, 136, 138, 158, 198, 202, 210, 220, 228, 242, 253, 257, 260, 294, 304, 324, 376, 395, 557, 564, 576, 584, 593, 598, 622, 626]}, "(0, ζ, 0)": {"ζ = 0": [0, 0, 0, 6, 51, 57, 74, 110, 137, 139, 176, 204, 215, 224, 234, 245, 246, 249, 251, 253, 299, 318, 348, 366, 390, 554, 561, 564, 596, 601, 615, 616, 643], "ζ = 1/12*": [-8, 6, 18, 19, 52, 59, 75, 109, 133, 140, 175, 206, 216, 225, 235, 240, 249, 250, 251, 255, 298, 317, 348, 365, 390, 554, 556, 569, 596, 601, 615, 616, 644], "ζ = 1/2*": [37, 49, 60, 61, 70, 79, 87, 98, 99, 161, 172, 205, 221, 223, 234, 240, 248, 253, 258, 273, 279, 307, 341, 356, 391, 538, 550, 590, 590, 607, 610, 622, 649], "ζ = 1": [33, 43, 46, 79, 91, 96, 100, 109, 136, 138, 158, 198, 202, 210, 220, 228, 242, 253, 257, 260, 294, 304, 324, 376, 395, 557, 564, 576, 584, 593, 598, 622, 626]}, "(0, 0, ζ)": {"ζ = 0": [0, 0, 0, 6, 51, 57, 74, 110, 138, 138, 176, 207, 215, 224, 224, 246, 247, 251, 253, 262, 299, 314, 318, 373, 430, 554, 561, 563, 564, 596, 604, 616, 618], "ζ = 1/6*": [-9, 14, 16, 29, 50, 51, 74, 110, 138, 143, 176, 206, 214, 223, 226, 238, 245, 246, 254, 271, 299, 316, 317, 372, 431, 553, 561, 563, 564, 597, 604, 614, 618], "ζ = 1/4": [-6, 20, 21, 38, 45, 52, 74, 110, 137, 149, 175, 205, 211, 223, 227, 233, 244, 246, 253, 275, 299, 315, 317, 372, 432, 553, 561, 563, 565, 599, 604, 614, 616], "ζ = 1/2": [15, 20, 33, 33, 42, 63, 72, 110, 136, 168, 175, 189, 207, 222, 230, 233, 243, 245, 251, 277, 302, 311, 319, 372, 434, 552, 561, 563, 566, 603, 604, 611, 612]}}, "density_of_states": {"bin_width_cm-1": 40, "percent_of_modes": [3, 14, 9, 4, 6, 13, 13, 6, 3, 4, 1, 0, 0, 6, 8, 9, 1], "percent_imaginary": "<0.1"}, "mean_frequency_cm-1": null, "zero_point_energy_meV_per_atom": null, "vibrational_entropy_J_per_K_mol_atoms": null, "isochoric_heat_capacity_J_per_K_mol_atoms": null}, "structure": {"cell": {"a": 8.841, "b": 6.432, "c": 5.321, "beta": 102.71}, "sites": [["Mg", "2a", 0, 0, 0], ["Au", "4i", 0.3515, 0, 0.7438], ["F", "4i", 0.1317, 0, 0.7485], ["F", "4i", 0.4323, 0, 0.2565], ["F", "8j", 0.1427, 0.1983, 0.2373]], "relaxed_in": "r²SCAN+rVV10", "starting_structure": "a calculated one from the Alexandria database"}, "ground_state": {"method": "r²SCAN+rVV10", "program": "our DFT code", "energy_above_hull_meV_per_atom": 21, "magnetic_order": "none"}, "notes_on_the_results": {"notes": ["The force constants are from frozen waves at 6 distinct wavevectors, on a superlattice that is at least 10 Å across. One more wave was calculated, where the interpolation was imaginary. One further wave was calculated apart, and the interpolation doesn't use it.", "It isn't settled whether any mode is imaginary. The lowest calculated mode is 6i cm⁻¹ at q = (0, 0, 1/4). That mode's stiffness is within the calculation's noise of zero. It has 52% of its kinetic energy on Au and 46% on F, and moves the atoms mostly along b. F moves furthest.", "The sums over the modes don't count as values, since they need every mode to be real, which is in doubt. With every imaginary mode taken as a real one of the same size, the sums over the zone give a mean frequency of 288 cm⁻¹, a zero-point energy of 53.6 meV per atom, and at 298 K an entropy of 26.6 and a heat capacity of 20.5 J/(K·mol of atoms). The lowest gap in the spectrum runs from 348 to 355 cm⁻¹.", "The dispersion's lines are in the reciprocal axes of the conventional cell, and run from Γ up to the wave that doubles the primitive cell. A point with * is interpolated, which is least sure for the lowest branches, and can make a real mode imaginary. At ζ = 0 the longitudinal modes have their shift for that direction. A mode with * that lies below the lowest calculated one may be the interpolation's own error. Here the interpolation may well make the lowest modes too soft.", "The remaining notes are on the crystal's structure and ground state.", "The crystal lies 21 meV per atom above another structure of this formula, a measured one (COD 1510402) in space group P2_1/c."]}, "run_times": {"this_property": ["Our DFT code, r²SCAN+rVV10 single point, 3 runs (11 atoms, 192 k-points): 16 to 19 s each on 4 vCPUs (Intel Xeon), summing to 52 s.", "Our DFT code, r²SCAN+rVV10 single point, 111 runs: from 5 s (11 atoms, 192 k-points) to 2.4 min (88 atoms, 24 k-points) on 16 vCPUs, summing to 41 min.", "Our DFT code, r²SCAN DFPT permittivity and Born charges with their ground state (11 atoms, 105 k-points, further k-points of its own for the field's response): 23 s on 16 vCPUs (AMD EPYC).", "phonopy, phonon spectrum and thermal properties from given force constants (11 atoms): 8 s on 4 vCPUs (Intel Xeon).", "phonopy, phonon density of states from given force constants (11 atoms): 4 s on 4 vCPUs (Intel Xeon).", "phonopy, phonon dispersion from given force constants (11 atoms): 1 s on 4 vCPUs (Intel Xeon).", "Together these used 11 vCPU-hours."]}}